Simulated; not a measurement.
{"formula": "PbCdCl4", "space_group": "C2/m", "property": "band gap", "method": {"name": "HSE06, without phonons or spin–orbit coupling, but for the values that name the coupling", "program": "dft", "known_error": "In our tests on ten halides of Tl or Pb, HSE06 without spin–orbit coupling missed the measured gap by 0.3 eV on average, either way."}, "notes": ["HSE06's band edges were sought on its k-mesh, at points where the ground state's bands lie at or near their edges, and where its own levels pointed to a narrower gap. So a place that symmetry doesn't fix is usually taken from those bands, and is only rough.", "The change that spin–orbit coupling makes to the gap is from HSE06 made self-consistent with it.", "In our tests on five halides of Tl or Pb, HSE06's gap with the coupling was 0.4 to 1.0 eV narrower than the measured one.", "Coordinates of k are in the reciprocal axes of the conventional cell."], "structure": {"cell": {"a": 11.502, "b": 4.033, "c": 7.223, "beta": 102.9}, "sites": [["Pb", "2a", 0, 0, 0], ["Cd", "2d", 0, 0.5, 0.5], ["Cl", "4i", 0.1235, 0, 0.3967], ["Cl", "4i", 0.3667, 0, 0.1515]], "relaxed_in": "r²SCAN+rVV10", "starting_structure": "a calculated one from the Alexandria database"}, "values": {"band_gap_eV": 4.47, "gap_type": "indirect", "valence_top_at": "zone-boundary point k = (0, 0, 0.5)", "conduction_bottom_at": "near k = (0.34, 0, 0.01)", "least_direct_gap_eV": 4.8, "least_direct_gap_at": "near k = (0.47, 0, −0.01)", "band_gap_with_spin_orbit_eV": 4.03, "least_direct_gap_with_spin_orbit_eV": 4.36}, "ground_state": {"method": "r²SCAN+rVV10", "program": "dft", "energy_above_hull_meV_per_atom": 59, "band_gap_eV": 3.84, "band_gap_with_spin_orbit_eV": 3.41, "magnetic_order": "none"}, "run_times": {"this_property": ["HSE06 single point with band energies, 2 runs (6 atoms): 5 s (30 k-points, bands at 2 k-points) and 7 s (36 k-points, bands at 7 k-points) on 16 vCPUs.", "HSE06+SOC single point with band energies (6 atoms, 30 k-points, bands at 2 k-points): 54 s on 16 vCPUs (Intel Xeon).", "Together these used 18 vCPU-minutes."]}}